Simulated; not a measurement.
{"formula": "Ag4MnCl6F", "space_group": "F-43m", "property": "magnetic ground state among collinear orders", "method": {"name": "r²SCAN+U+rVV10 (U = 1.7 eV on Mn)", "program": "dft", "known_error": "On oxides and halides with a U in our tests, it told rightly whether a magnet has a net moment or is an antiferromagnet in 158 of 184, missed measured ordered moments by 0.3 μB on average, and gave an order to 10 of 11 that really have none. Its competing phases and elements may have used any of our builds. Put on one zero, their energies agreed within 0.13 meV per atom in nine of ten, but about one magnetic run in fifty ended in another state."}, "notes": ["The moments are spins alone, and a site's is that within a sphere whose radius is about 0.4 of its atom's shortest bond.", "The polarisation is averaged over about 0.1 eV."], "caution": "Some of these results are doubtful; see the notes after them.", "structure": {"cell": {"a": 10.841}, "sites": [["Ag", "16e", 0.3725, 0.3725, 0.3725], ["Mn", "4a", 0, 0, 0], ["Cl", "24f", 0.2267, 0, 0], ["F", "4c", 0.25, 0.25, 0.25]], "relaxed_in": "r²SCAN+U+rVV10 (U = 1.7 eV on Mn)", "starting_structure": "a calculated one, made by putting other elements into a structure from the Materials Project or the Crystallography Open Database and relaxing it with the learned potential PET-OMat"}, "values": {"magnetic_order": "ferromagnetic", "kind_of_order_is_decided_in_this_method": true, "net_moment_μB_per_formula_unit": 4.0, "magnetisation_T": 0.15, "site_moments_μB": {"Ag": -0.07, "Mn": 4.22, "Cl": -0.04}, "spin_polarisation_at_fermi_level_percent": 100, "whole_band_gap_of_the_insulating_spin_eV": 2.78, "list_of_orders": [{"order": "parallel spins", "energy_meV_per_magnetic_atom": 0}, {"order": "spins opposed in 1/4 of the Mn–Mn pairs at 7.67 Å", "energy_meV_per_magnetic_atom": 20}, {"order": "spins opposed in half of the Mn–Mn pairs at 7.67 Å", "energy_meV_per_magnetic_atom": 36}, {"order": "spins opposed in 2/3 of the Mn–Mn pairs at 7.67 Å", "energy_meV_per_magnetic_atom": 51}]}, "ground_state": {"method": "r²SCAN+U+rVV10", "program": "dft", "energy_above_hull_meV_per_atom": 193}, "notes_on_the_results": {"notes": ["By their coarse meshes of k-points, the list's energies can be several meV off.", "This is the lowest state found from 17 collinear starts. The list's distances and energies, per Mn, are from rougher runs with fewer k-points, on the structure relaxed from parallel spins. An order that turns over less often, as with two layers up and two down, or unevenly, as with one spin in four, lies closer to parallel spins, at 0 meV per Mn in the rougher runs, but isn't counted as the best other state.", "The Mn ions lie on a symmetry axis and, by a rough count from the net moment, may have their d level partly filled. Uniform strains that split it led to no clearly lower state, but no run started from a Jahn–Teller distortion that alternates from ion to ion. So r²SCAN+U+rVV10 could have missed a gap that needs such a distortion, or an order of the orbitals or charges.", "The electrons with a U may settle in several states, and this is the lowest that a search found in this cell.", "The ground state's Fermi level lies about 0.2 eV below a gap of about 2.2 eV, with 1 hole between them for every 12 atoms. It is a half-metal, with its gap in the minority spin.", "The crystal comes out as a metal with its U, which suits insulators: a U favours moments, and an order of charges or orbitals that would open a gap can be missed."]}}